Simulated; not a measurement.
{"title": "Diffusion of Ir through Nb₄N₃, by Nb vacancies", "series": ["Guests in Nb₄N₃, on the Nb site", "Ir in conducting nitrides, on a metal's site"], "method": "Plane-wave PAW DFT in our DFT code, in a neutral periodic cell of the ideal crystal, of fixed size, at 0 K, with no zero-point energy or spin–orbit coupling. The learned potential PET-OMat-S 1.0 proposed starting structures, and gives none of the values. r²SCAN relaxed them with quicker settings: a 2×2×2 k-mesh, a smearing of 0.2 eV, coarser grids, larger cores for a host's late metals, and plane waves that fade out around 390 eV. r²SCAN's energies are single points at those structures, on a 6×6×6 mesh (interpolated from a coarser one) with that cutoff at 570 eV and a search for lower electronic and magnetic states, and are extrapolated from a smearing of 0.1 eV to none. PBEsol, RPBE and optB86b-vdW gave single points on the coarse mesh, with spin only where r²SCAN has moments and with those structures stretched to each one's own lattice, and take r²SCAN's correction for the mesh.", "search": "The potential found 41 forms and tried 142 paths between them. r²SCAN then made 29 relaxations, screened the saddles that could matter by single points, and made 17 climbing-image elastic bands, from bent starts. No saddle's vibrations were calculated. The search allows one vacancy, within 5.5 Å of the guest, and at most one host atom on a wrong site, so it leaves out clusters of vacancies. This is diffusion through the perfect lattice, while in a real film grain boundaries are often much faster.", "definitions": "The migration barrier is the highest saddle of the lowest path found on which the guest can travel without end, over the defect's lowest form. The pair has to travel as a whole, so the vacancy must also get round the guest, or leave it and come back. A binding energy is positive where the two attract. The activation energies are the highest saddle over the lone guest on its site, with and without the cost of making the vacancy, and hold at low temperature while few guests are paired. But where a vacancy costs less than the binding energy, most guests on these sites are paired in equilibrium, so the one with equilibrium vacancies counts from the pair, and equals the migration barrier. Clusters aren't allowed for. A guest that prefers another sort of site has to pay that difference too. A removed host atom goes to a reservoir at either of two limits. Each is where the host meets that pure element (body-centred cubic Nb; N₂ gas) or, if that comes first, where the other element's vacancies cost nothing. Each method has its own limits, which are named as in r²SCAN. These are outer bounds, which ignore antisites, the host's other compounds and any that the guest would form. A relaxation volume is by how much the defect would swell the crystal at a fixed shape (which the bulk modulus also assumes), and directions are on the conventional cell's three axes.", "known_errors": "Against measurements, the main method's activation energies with equilibrium vacancies, taken at a pure element's chemical potential or midway between the two and not at these records' narrower limits, were 51% off on average (2.25 eV, and at worst 101% too high, for Mo in MoSi₂) for 10 cases in TiC, ZrC, NbC, NiAl, MoSi₂, TiSi₂, CoSi₂ and TiN, and 9 were too high. That misses our mark for the values. The other functionals erred alike. The cell's size and the search's limits explain a part. The rest, which wasn't tested, is probably that real samples are off stoichiometry, and diffuse by clusters of defects or along boundaries. So diffusion in a real film may be many decades faster. The barrier wasn't checked apart from the other terms. In tests, a final mesh 1.6 times as dense moved 9 barriers by 0.01 eV on average (0.4% of their size, and 0.03 eV at most), and 21 vacancies' formation energies by 0.03 eV on average (1.4% of their size, and 0.13 eV at most). Cells of twice the size moved 14 barriers by 0.09 eV on average (3.0% of their size, and 0.39 eV at most), and 12 vacancies' formation energies by 0.07 eV on average (2.3% of their size, and 0.29 eV at most). VASP in our DFT code's place moved 7 barriers by 0.01 eV on average (0.3% of their size, and 0.02 eV at most), and 4 vacancies' formation energies by 0.01 eV on average (0.3% of their size, and 0.02 eV at most). The search can miss a lower path or form. Of 53 routes that a test searched again, twice as hard and with other potentials, 4 ended with a saddle or a resting form over 0.1 eV lower, and 2 with one that much higher, by up to 23% of the barrier. Binding energies are less sure in proportion. The denser mesh moved 7 of them by 0.03 eV on average (9% of their size, and 0.06 eV at most), and the larger cells moved 10 by 0.04 eV (10%, and 0.14 eV at most).", "doubts": ["Some of these results are doubtful; see the notes after them."], "host": {"name": "Nb₄N₃", "structure": "Nb₄N₃ type, which is rock salt with ordered vacancies on a quarter of the nitrogen sites", "space_group": "I4/mmm (139)", "r²SCAN lattice constants, Å": [4.396, 4.396, 8.615], "r²SCAN bulk modulus, GPa": 299, "supercell": "112 sites, at least 12.31 Å from their images", "formation energy, eV per atom": {"r²SCAN": -1.13, "PBEsol": -1.17, "RPBE": -0.84, "optB86b-vdW": -1.16}, "r²SCAN mean Bader charges, e": {"Nb": 1.36, "N": -1.82}, "r²SCAN chemical potentials, in eV from the pure elements'": {"Nb-rich (where N vacancies cost nothing)": {"Nb": -0.1, "N": -2.51}, "N-rich (where Nb vacancies cost nothing)": {"Nb": -1.73, "N": -0.34}}}, "values": {"migration barrier, eV": {"r²SCAN": 3.74, "PBEsol": 3.73, "RPBE": 3.62, "optB86b-vdW": 3.65}, "vacancy's formation energy, eV": {"against pure Nb": {"r²SCAN": 1.73, "PBEsol": 2.21, "RPBE": 1.45, "optB86b-vdW": 2.07}, "Nb-rich (where N vacancies cost nothing)": {"r²SCAN": 1.63, "PBEsol": 2.2, "RPBE": 1.37, "optB86b-vdW": 2.05}, "N-rich (where Nb vacancies cost nothing)": {"r²SCAN": 0.0, "PBEsol": 0.16, "RPBE": 0.0, "optB86b-vdW": 0.04}}, "activation energy with equilibrium vacancies, eV": {"Nb-rich (where N vacancies cost nothing)": {"r²SCAN": 4.72, "PBEsol": 5.27, "RPBE": 4.28, "optB86b-vdW": 5.03}, "N-rich (where Nb vacancies cost nothing)": {"r²SCAN": 3.74, "PBEsol": 3.73, "RPBE": 3.62, "optB86b-vdW": 3.65}}, "binding energy of the lowest pair, eV": {"r²SCAN": 0.65, "PBEsol": 0.66, "RPBE": 0.71, "optB86b-vdW": 0.68}, "activation energy at a fixed concentration of vacancies, eV": {"r²SCAN": 3.09, "PBEsol": 3.07, "RPBE": 2.91, "optB86b-vdW": 2.98}, "the path's highest hop that moves the guest": {"in which": "the guest moves 1.47 Å", "its top over the lowest pair, eV": {"r²SCAN": 2.3, "PBEsol": 2.11, "RPBE": 2.04, "optB86b-vdW": 2.14}}, "directions": "That barrier is for travel within the (0 0 1) plane or any equivalent. A vacancy that goes further than 5.5 Å from the guest wasn't tried, and might open more directions at that barrier.", "migration barrier in all three dimensions (an upper bound), eV": {"r²SCAN": 4.07, "PBEsol": 4.34, "RPBE": 3.75, "optB86b-vdW": 4.11}, "agreement": "r²SCAN, PBEsol, RPBE and optB86b-vdW put the migration barrier from 3.62 to 3.74 eV, a spread of 3% of r²SCAN's value."}, "rates": {"about": "Each is log₁₀ of a rate in s⁻¹, as ν exp(−E/kT) with that functional's energy. ν is 4.2 THz, the frequency in a sine-shaped well of the limiting hop's r²SCAN height, length and mass. That leaves out the entropy and the number of equivalent hops, which can add two or more decades, and an error of 0.1 eV is 0.75 decades at 400 °C.", "one pair's passages over the highest saddle": {"100 °C": {"r²SCAN": -37.9, "PBEsol": -37.8, "RPBE": -36.3, "optB86b-vdW": -36.7}, "400 °C": {"r²SCAN": -15.4, "PBEsol": -15.3, "RPBE": -14.5, "optB86b-vdW": -14.7}, "800 °C": {"r²SCAN": -4.9, "PBEsol": -4.9, "RPBE": -4.4, "optB86b-vdW": -4.5}}}, "the lowest form, in r²SCAN": {"form": "The guest is on a site of Nb, 0.32 Å from its centre. Empty or shared sites: N (1.9 Å from the guest), Nb (2.9 Å from the guest). An atom of N (4.7 Å from the guest) lies off the sites, 2.12 Å from an atom of Nb.", "guest's nearest atoms' distances, Å": {"N": [2.06, 2.08, 2.62]}, "guest's Bader charge, e": -0.52, "guest's Bader volume, Å³": 20.6, "guest's moment, μB": 0.0, "relaxation volume, Å³": -5.6, "atoms around the guest (x y z from it, Å)": "N -0.30 0.00 -2.04; N -0.28 0.00 2.06; N -2.62 0.00 0.00; Nb 1.94 0.00 2.00; Nb 1.88 2.22 -0.07; Nb 1.88 -2.23 -0.07; Nb -0.28 2.10 -2.07; Nb -0.28 -2.10 -2.07; Nb -0.32 2.16 2.05; Nb -0.32 -2.17 2.05; Nb -2.55 2.14 0.01; Nb -2.55 -2.14 0.01; Nb -2.54 0.00 -2.23; Nb -2.54 0.00 2.22"}, "the highest saddle, in r²SCAN": {"on a hop in which": "an atom of Nb moves 3.01 Å", "that atom's nearest atoms' distances, Å": {"N": [2.05, 2.39, 2.44], "Nb": [2.64]}, "guest's nearest atoms' distances, Å": {"N": [2.09, 2.09, 2.16, 2.17]}, "guest's Bader charge, e": 0.16, "guest's Bader volume, Å³": 17.6, "guest's moment, μB": 0.0, "relaxation volume, Å³": -5.2, "atoms around the guest (x y z from it, Å)": "N 0.10 -0.04 -2.09; N 0.07 -0.04 2.09; N -2.15 -0.04 0.08; N 2.17 -0.04 0.03; Nb -2.11 2.11 0.04; Nb -2.10 -0.12 -2.15; Nb 0.07 2.16 -2.09; Nb 0.08 2.14 2.16; Nb -0.06 -2.20 -2.13; Nb 0.15 -2.19 2.16; Nb 2.26 2.11 0.02; Nb 2.23 -2.21 0.02; Nb -2.15 -0.05 2.33; Nb 2.33 -0.04 -2.23; Nb 2.28 -0.06 2.31"}, "path": {"about": "Energies here are r²SCAN's with the quicker settings, over form A, which is the lowest with the final ones. These hops can be repeated without end, and each round advances the guest by 3.11 Å along [1 1 0] on average.", "forms": {"A": {"energy, eV": 0.0, "form": "The guest is on a site of Nb, 0.32 Å from its centre. Empty or shared sites: N (1.9 Å from the guest), Nb (2.9 Å from the guest). An atom of N (4.7 Å from the guest) lies off the sites, 2.12 Å from an atom of Nb."}, "B": {"energy, eV": 0.15, "form": "The guest is on a site of Nb, 0.21 Å from its centre. Empty or shared sites: N (1.9 Å from the guest), Nb (5.2 Å from the guest). An atom of N (4.7 Å from the guest) lies off the sites, 2.16 Å from an atom of Nb."}, "C": {"energy, eV": 0.7, "form": "The guest is on a site of Nb, 0.03 Å from its centre. Empty site: Nb (5.3 Å from the guest)."}, "D": {"energy, eV": 0.97, "form": "The guest is on a site of Nb, 0.05 Å from its centre. Empty site: Nb (4.4 Å from the guest)."}, "E": {"energy, eV": 1.07, "form": "The guest is on a site of Nb, 0.12 Å from its centre. Empty site: Nb (3.1 Å from the guest)."}, "F": {"energy, eV": 0.39, "form": "The guest is on a site of Nb, 0.09 Å from its centre. Empty site: Nb (3.0 Å from the guest)."}, "G": {"energy, eV": 2.0, "form": "The guest lies off the sites, 1.4 Å from the nearest. Empty sites: Nb (1.4 Å from the guest), Nb (1.9 Å from the guest)."}}, "hops": [{"from": "B", "to": "C", "in which": "an atom of N moves 3.14 Å", "top, eV": 2.62}, {"from": "C", "to": "D", "in which": "an atom of Nb moves 2.99 Å", "top, eV": 3.64}, {"from": "D", "to": "C", "in which": "an atom of Nb moves 2.99 Å", "top, eV": 3.64}, {"from": "C", "to": "E", "in which": "an atom of Nb moves 3.01 Å", "top, eV": 3.74}, {"from": "E", "to": "F", "in which": "an atom of Nb moves 2.94 Å", "top, eV": 3.61}, {"from": "F", "to": "E", "in which": "an atom of Nb moves 2.94 Å", "top, eV": 3.61}, {"from": "E", "to": "G", "in which": "the guest moves 1.47 Å", "top, eV": 2.25}, {"from": "G", "to": "G", "in which": "the guest moves 0.55 Å", "top, eV": 2.05}, {"from": "G", "to": "E", "in which": "the guest moves 1.47 Å", "top, eV": 2.25}, {"from": "E", "to": "C", "in which": "an atom of Nb moves 3.01 Å", "top, eV": 3.74}, {"from": "C", "to": "B", "in which": "an atom of N moves 3.14 Å", "top, eV": 2.62}]}, "notes_on_the_results": {"doubts": ["The host's atoms are arranged otherwise in the lowest pair than round the lone vacancy. The other methods take r²SCAN's choice for each, which may itself make their binding energies differ."]}, "run_times": ["r²SCAN relaxation of the perfect supercell, in our DFT code (112 atoms): 61 s on 16 vCPUs (AMD EPYC).", "r²SCAN single points at the full cutoff, on the fine mesh with a search for lower electronic states, and on the coarse mesh, in our DFT code, 12 runs (111 to 112 atoms): 48 to 80 s each on one H100.", "single points in PBEsol, RPBE, optB86b-vdW, in our DFT code, 4 runs (111 to 112 atoms): 11 to 64 s each on one H100.", "relaxations of a reference crystal or molecule in each functional, in our DFT code, 8 runs (1 to 7 atoms): 7 to 184 s each on 8 vCPUs (AMD EPYC, AMD EPYC 9755).", "a search for forms and paths with the learned potential PET-OMat-S 1.0, which only proposes structures (111 atoms): 1,803 s on 8 vCPUs (AMD EPYC).", "a stretch of the search for the lowest path, which is many r²SCAN relaxations and elastic bands, in our DFT code (111 atoms): 484 s on one H100.", "a search for single sites' forms with the learned potential PET-OMat-S 1.0, which only proposes structures, 2 runs (111 to 112 atoms): 188 to 933 s each on 4 vCPUs (AMD EPYC).", "r²SCAN relaxations of one site, in our DFT code, 2 runs (111 to 112 atoms): 590 to 1,082 s each on 8 vCPUs (AMD EPYC, AMD EPYC 9755)."]}